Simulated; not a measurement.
{"step": "AlHF* → AlF* + H*", "face": "Ni₂Al₃(10-11)", "about": "Part of a network of reactions for the thermal atomic layer deposition of Ni2Al3 on itself. The slab was cut from the crystal at rev-vdW-DF2's lattice (a = 4.023, c = 4.895 Å), and is 8.5 Å thick, with its lowest 56% of atoms held and Al outermost. In rev-vdW-DF2 it had the lowest surface energy of 27 endings of 9 low-index faces that aren't polar, each in its smallest cell, at chemical potentials midway between those of the film's equilibria with its two neighbouring solids. In rev-vdW-DF2's tests of this slab with Cl, CO and an adatom, a finer k-mesh than the energies' moved an energy of adsorption by up to 0.01 eV (0.9%), a wider cell (where the site was the same) by 0.01 eV (0.9%), and more held layers by 0.04 eV (2.9%), where the percentages are of those energies' mean size.", "method": "Plane-wave PAW DFT in our DFT code. rev-vdW-DF2 made the structures and vibrations, from starts that learned potentials proposed, and r²SCAN+rVV10, optB88-vdW and RPBE are single points on those structures. optB88-vdW is close kin to rev-vdW-DF2, so their agreement shows little, and RPBE has no dispersion, so it binds large fragments too weakly. A star marks what is adsorbed. Each fragment is alone in its cell on a clean face, where a film that grows is crowded and rough. Energies are electronic, with no zero-point energy unless they say so. The slab is Al60Ni30, with its lowest 50 atoms held, in a cell of 1.21 nm² by 25 Å, with a dipole correction. Its k-mesh is 2×2 shifted for structures and 3×3 for energies, which are extrapolated from a Gaussian smearing of 0.2 eV. Each energy had a search for lower electronic states. rev-vdW-DF2's also tested for a magnet, and the other methods have spin only where it found one. Wavenumbers are with the slab held still, so by the reduced mass the stretch of a bond to one of its atoms is too low, by up to about half where that atom is much the lighter. Reactants and products are each at their lowest found, and apart, from runs that aren't among those timed here. Atoms count as bonded within 1.22 times the sum of their covalent radii plus 0.1 Å, and hollows of different stacking aren't told apart.", "search": "The learned potential PET-MAD began 18 scans and 40 guesses with the bonds half made, and refined the lowest, which it also tried at 24 other places. Another learned potential climbed from 32 copies of the lowest tops. DFT tried 2 of the lowest paths, and a lower one may exist. Moves between sites and conformers are taken to be faster than the step. One calculator jumped between all these structures, which is the likely cause of any warning on its trajectory's energy.", "known_errors": ["Against 15 barriers of small molecules on Ru, Rh, Ir and NiAl, derived from measurements (three are those of functionals that match molecular beams, one of them RPBE), the mean absolute error was 0.41 eV (46% of the mean size) in rev-vdW-DF2, 0.50 (55%) in r²SCAN+rVV10, 0.35 (39%) in optB88-vdW and 0.16 (18%) in RPBE. On average rev-vdW-DF2 put the 7 from the gas 0.56 eV (77%) too low, the 5 splittings on the surface 0.29 eV (31%) too low and the 3 recombinations 0.28 eV (22%) too high. In rev-vdW-DF2, 29 differences between them of over 0.2 eV (0.87 on average) were 58% off, and 86% had the right sign. So rev-vdW-DF2 missed our pass mark (0.2 eV and 25%, with differences under 50% off and 85% right in sign). RPBE met it. Trends between faces are barely tested. No measured case had a halogen, a precursor or a large ligand, or was on Mo or a silicide.", "In all 26 whole reactions that were checked against tabulated enthalpies (of metal halides, carbonyls and RuO₄), all four methods put the way from the gaseous precursor to the film too far uphill, by a mean 1.6 to 1.9 eV a molecule (47% to 57% of the mean size). Their spread doesn't show this error, and how it's shared among the steps is unknown.", "A random 162 steps were searched again on PET-MAD alone, about three times as hard and from another seed. In rev-vdW-DF2 its top was over 0.1 eV lower (about 14% of a typical barrier) in 24, and that much higher in 11. Only 10 of the lower ones were converged saddles that lead to the products, and those were at most 0.5 eV lower.", "As a test of the program alone, VASP made r²SCAN+rVV10 single points on the same structures for 1099 steps of smaller fragments without spin. Its barriers differed from our DFT code's by a mean 0.004 eV (0.6% of their mean size), and by at most 0.03."], "outcome": "The top is a saddle that was converged on DFT's forces, with a negative curvature along its mode. DFT relaxations from its two sides gave the structures before and after it. Those could stop at 0.05 eV/Å, so either may be a shelf and no true minimum.", "top_above_the_reactants_eV": {"rev-vdW-DF2": 0.4, "r²SCAN+rVV10": 0.43, "optB88-vdW": 0.38, "RPBE": 0.41, "range": "0.05 eV, 12% of their mean size (0.05 eV without RPBE)"}, "reaction_energy_eV": {"rev-vdW-DF2": -0.19, "r²SCAN+rVV10": -0.17, "optB88-vdW": -0.22, "RPBE": -0.28, "range": "0.11 eV, 51% of their mean size (0.05 eV without RPBE)", "signs": "agree"}, "rates": {"about": "By transition-state theory, at kT/h over the highest in free energy of the top and the two sides, with no tunnelling, diffusion or count of equivalent paths. Where two fragments meet, a constant is per site, and is to be multiplied by both coverages. The adsorbate's atoms vibrate harmonically on a rigid slab, with imaginary modes and those under 50 cm⁻¹ raised to that, which understates the entropy of what is loosely bound.", "°C": [200, 300, 400], "forward": {"rev-vdW-DF2_zero_point_change_to_the_top_eV": -0.05, "rev-vdW-DF2_prefactor_over_the_top_at_300_°C_per_s": "5.6e+12", "log10_rate_constant_per_s": {"rev-vdW-DF2": [9.0, 9.7, 10.2], "r²SCAN+rVV10": [8.7, 9.5, 10.0], "optB88-vdW": [9.1, 9.8, 10.3], "RPBE": [8.9, 9.6, 10.1], "range": [0.4, 0.3, 0.3], "range_without_RPBE": [0.4, 0.3, 0.3]}}, "backward": {"rev-vdW-DF2_zero_point_change_to_the_top_eV": -0.03, "rev-vdW-DF2_prefactor_over_the_top_at_300_°C_per_s": "6.1e+12", "log10_rate_constant_per_s": {"rev-vdW-DF2": [6.8, 7.9, 8.6], "r²SCAN+rVV10": [6.7, 7.8, 8.6], "optB88-vdW": [6.7, 7.8, 8.6], "RPBE": [5.8, 7.0, 7.9], "range": [1.0, 0.9, 0.7], "range_without_RPBE": [0.1, 0.1, 0.0]}}}, "in_rev-vdW-DF2": {"apart": {"AlHF*": "Al to 4 Al; H to 1 Al", "AlF*": "Al to 4 Al", "H*": "H to 1 Al"}, "along_the_path": {"before": {"eV_against_the_top_on_the_structures_mesh": -0.3, "parting_Al1–H3_Å": 1.81, "bonded": "Al to 4 Al; H to 1 Al"}, "top": {"eV_against_the_top_on_the_structures_mesh": 0.0, "parting_Al1–H3_Å": 2.99, "bonded": "Al to 4 Al; H to 1 Al"}, "after": {"eV_against_the_top_on_the_structures_mesh": -0.18, "parting_Al1–H3_Å": 3.47, "bonded": "Al to 4 Al; H to 2 Al"}}, "at_the_top": {"bonds_to_the_slab_Å": {"Al1–Al(s)": [2.56, 2.65, 2.68, 2.73], "H3–Al(s)": [1.67]}, "own_bonds_Å": {"Al1–F2": 1.67}, "bader_charge_e": "not given, as its basins were doubtful", "work_function_eV": {"clean": 3.87, "with_it": 4.71}, "largest_move_of_a_slab_atom_Å": 0.42, "wavenumbers_cm-1": "326i 76 89 166 183 214 520 790 1513", "structure_Å": "Al1 0.00 0.00 1.89; F2 0.13 0.16 3.55; H3 1.09 2.77 1.65; Al(s) 1.76 -0.88 0.07; Al(s) -1.53 1.09 0.02; Al(s) 1.12 1.87 0.25; Al(s) -0.92 -1.66 0.18"}}, "run_times": ["a search for a fragment's poses with the learned potential PET-MAD (93 atoms): 114 s on 16 vCPUs (Intel Xeon).", "a search for a step's saddles with the learned potential PET-MAD (93 atoms): 1,477 s on 16 vCPUs (AMD EPYC).", "rev-vdW-DF2 search for a saddle and its ends in our DFT code, with the learned potential PET-MAD choosing the steps (93 atoms): 439 s on 16 vCPUs (AMD EPYC).", "rev-vdW-DF2 relaxation of a slab in our DFT code (90 atoms): 31 s on 16 vCPUs (AMD EPYC).", "rev-vdW-DF2 single point on a slab in our DFT code, with a search for lower electronic states, 3 runs (90 to 93 atoms): 43 to 650 s each on 16 vCPUs (AMD EPYC, Intel Xeon).", "r²SCAN+rVV10 single point on a slab in our DFT code, with a search for lower electronic states, 2 runs (90 to 93 atoms): 135 to 251 s each on 16 vCPUs (AMD EPYC, Intel Xeon).", "optB88-vdW single point on a slab in our DFT code, with a search for lower electronic states, 2 runs (90 to 93 atoms): 32 to 83 s each on 16 vCPUs (AMD EPYC, Intel Xeon).", "RPBE single point on a slab in our DFT code, with a search for lower electronic states, 2 runs (90 to 93 atoms): 42 to 58 s each on 16 vCPUs (AMD EPYC, Intel Xeon).", "searches for saddles and their ends with a learned potential, and not DFT (93 atoms): 13 s on one shared H100.", "rev-vdW-DF2 force constants of an adsorbate by finite differences in our DFT code (93 atoms): 180 s on 16 vCPUs (AMD EPYC)."]}